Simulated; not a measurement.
{"formula": "LiCa2InO4", "space_group": "P2/m", "property": "Bader charges", "method": {"name": "r²SCAN, with Bader's analysis of the density", "program": "our DFT code", "known_error": "In our tests on over 100 crystals, our DFT code's and VASP's mean charges of an element differed by 0.01 e in the median, and by about 0.3 e at most, in perchlorates, where our DFT code's match a calculation with all the electrons."}, "notes": ["A Bader charge is not an oxidation state: in a salt it's usually smaller, and in an alloy it also counts how the atoms share the space.", "Our own script averages the atoms' charges, and gives any maximum of the density on a bond between two like atoms of a non-metal or metalloid to those atoms.", "The remaining notes are on the crystal's structure and ground state.", "The gap in r²SCAN is typically 20 to 30% too narrow, by our tests."], "structure": {"cell": {"a": 5.532, "b": 3.331, "c": 5.595, "beta": 107.77}, "sites": [["Li", "1a", 0, 0, 0], ["Ca", "1e", 0.5, 0.5, 0], ["Ca", "1g", 0.5, 0, 0.5], ["In", "1f", 0, 0.5, 0.5], ["O", "2m", 0.2324, 0, 0.7459], ["O", "2n", 0.2439, 0.5, 0.2644]], "relaxed_in": "r²SCAN", "starting_structure": "a calculated one from the Alexandria database"}, "values": {"mean_charges_e": {"Li": 0.91, "Ca": 1.52, "In": 1.83, "O": -1.45}, "mean_basin_volumes_Å3": {"Li": 3.4, "Ca": 11.1, "In": 12.2, "O": 15.1}}, "ground_state": {"method": "r²SCAN", "program": "our DFT code", "energy_above_hull_meV_per_atom": 57, "magnetic_order": "none"}, "run_times": {"this_property": ["Our DFT code, r²SCAN single point with Bader charges (8 atoms, 384 k-points): 8 s on 4 vCPUs (AMD EPYC)."]}}